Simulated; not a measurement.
{"formula": "K2PdBr2Cl2", "space_group": "Cmmm", "property": "orbital make-up of the electronic states", "method": {"name": "r²SCAN+rVV10, with Löwdin's projections of the states", "program": "our DFT code", "known_error": "In our tests on 61 crystals, our DFT code and VASP agreed within 0.05 eV on a centre and 1 point on a share nine times in ten, but another choice of orbitals often changes a share by 10 to 60% of itself, and typically moves a centre by 0.1 eV, or by 0.3 for an early metal's d and 0.7 for a metal's p."}, "notes": ["Our DFT code projects the states on free atoms' orbitals, made orthogonal by Löwdin's method, and our own script averages over energy, so counts and shares are approximate.", "A shell's centre is the mean energy of the middle 80% of its filled states, over all its element's atoms, and its marks are the means around their 10% and 90% points. Its count includes its share of the bonds, so a formally empty shell has one too.", "Energies are from the valence-band top, and states are counted down to −12 eV, or −17 for K 3p, Br 4p and Cl 3p. A shell may have gaps between its marks, so its centre is a mean and needn't be a level. Weight in a distant band can pull a mark far out, and the centre too.", "The shares of the highest filled and the lowest empty state are means over any states that are degenerate with them. Those within 0.3 eV can differ, since a flatter band nearby can outweigh that state.", "The rest of the states lies in shells that aren't named, such as most elements' outer s, or in no orbital, as between the atoms. Most metals' empty p shells aren't projected on, so their neighbours' counts and shares take in part of that weight.", "These states are calculated without spin–orbit coupling, which would split Br 4p.", "The remaining notes are on the crystal's structure and ground state.", "In our tests on compounds of Rh, Ir, Pd, Pt or Au with oxygen or a halogen, the gap in r²SCAN+rVV10 was typically 30 to 50% narrower than HSE06's, which may itself be too wide."], "structure": {"cell": {"a": 9.521, "b": 10.661, "c": 4.12}, "sites": [["K", "4e", 0.25, 0.25, 0], ["Pd", "2c", 0.5, 0, 0.5], ["Br", "4h", 0.2419, 0, 0.5], ["Cl", "4j", 0, 0.2828, 0.5]], "relaxed_in": "r²SCAN+rVV10", "starting_structure": "a calculated one, made by putting other elements into a structure from the Materials Project or the Crystallography Open Database and relaxing it with the learned potential PET-OMat"}, "values": {"filled_shells": {"K 3p": {"electrons_per_atom": 6.0, "centre_eV": -12.3, "lower_mark_eV": -12.4, "upper_mark_eV": -12.2}, "Pd 4d": {"electrons_per_atom": 8.8, "centre_eV": -1.62, "lower_mark_eV": -4.1, "upper_mark_eV": -0.3}, "Br 4p": {"electrons_per_atom": 5.5, "centre_eV": -1.86, "lower_mark_eV": -3.7, "upper_mark_eV": -0.5}, "Cl 3p": {"electrons_per_atom": 5.6, "centre_eV": -2.61, "lower_mark_eV": -4.3, "upper_mark_eV": -0.9}}, "shares_within_0.3_eV_of_the_valence_band_top_percent": {"Pd 4d": 57, "Br 4p": 37, "Cl 3p": 3, "the rest": 3}, "shares_within_0.3_eV_of_the_conduction_band_bottom_percent": {"Pd 4d": 45, "Br 4p": 26, "Cl 3p": 22, "the rest": 7}, "shares_of_the_highest_filled_state_percent": {"Br 4p": 58, "Pd 4d": 41}, "shares_of_the_lowest_empty_state_percent": {"Pd 4d": 47, "Br 4p": 25, "Cl 3p": 20, "the rest": 7}}, "ground_state": {"method": "r²SCAN+rVV10", "program": "our DFT code", "energy_above_hull_meV_per_atom": 0, "magnetic_order": "none"}, "notes_on_the_results": {"notes": ["The highest energy at which K 3p holds most of the states is −12.14 eV, and the next band begins 7.45 eV above that."]}, "run_times": {"this_property": ["Our DFT code, r²SCAN+rVV10 single point with density of states (7 atoms, 96 k-points, 896-point k-mesh for the density of states): 18 s on 16 vCPUs (Intel Xeon)."]}}